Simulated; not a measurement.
{"formula": "YNi2B2C", "space_group": "I4/mmm", "property": "sound speeds, the Debye temperature, and rough estimates of the thermal conductivity", "method": {"name": "Christoffel's equation for sound, starting from the crystal as relaxed in revPBE", "program": "dft", "run_in": "revPBE", "by_quantity": ["Debye temperature, longitudinal speed of sound, transverse speed of sound: revPBE, from the elastic constants"], "in_general": "The elastic constants, from strained cells in the ground state's own method, give the speeds and the Debye temperature. Cahill's model gives the conductivity of a glass, and Slack's formula a rough one for the crystal, with no scattering calculated and the anharmonicity guessed from Poisson's ratio. In our test on 51 measured crystals, with r²SCAN's elastic constants, Slack's was typically off by a factor of 2.6, either way. The ground state's own program gives the stresses. Our own scripts fit the elastic constants to them, and apply the published formulas."}, "structure": {"cell": {"a": 3.559, "c": 10.493}, "sites": [["Y", "2a", 0, 0, 0], ["Ni", "4d", 0, 0.5, 0.25], ["B", "4e", 0, 0, 0.357], ["C", "2b", 0, 0, 0.5]], "relaxed_in": "revPBE", "starting_structure": "a calculated one from the Materials Project"}, "values": {"longitudinal_sound_speed_of_a_polycrystal_in_km/s": 6.73, "shear_sound_speed_of_a_polycrystal_in_km/s": 3.48, "Debye_mean_of_the_sound_speeds_in_km/s": 3.86, "highest_sound_speed_in_any_direction_in_km/s": 7.31, "lowest_sound_speed_in_any_direction_in_km/s": 3.15, "acoustic_impedance_of_a_polycrystal_in_MRayl": 40.3, "Debye_temperature_from_the_elastic_constants_in_K": 516, "least_lattice_thermal_conductivity_at_300_K_by_Cahill's_model_in_W/(m_K)": 1.25, "lattice_thermal_conductivity_at_300_K_by_Slack's_formula_in_W/(m_K)": null}, "notes_on_the_results": {"notes": ["Sound, from the elastic constants by the DFT code's revPBE: in a polycrystal 6.73 km/s lengthwise and 3.48 in shear, from a bulk modulus of 175 GPa, a shear modulus of 72.6 GPa and a density of 5.99 g/cm³. Its acoustic impedance is 40.3 MRayl.", "The three waves' speeds in km/s are 6.68, 4.51 and 3.15 along a; 6.58, 3.15 and 3.15 along c. Over all directions they range from 3.15 to 7.31.", "Debye temperature: 516 K, from a mean speed of 3.86 km/s, which is over the single crystal's directions and weights the slowest waves most.", "Cahill's model gives 1.25 W/(m K) at 300 K for the conductivity that its lattice would have as a glass, which is roughly the least that it could have.", "In revPBE it is a metal, whose electrons carry and scatter heat, so Slack's estimate is left out."]}, "run_times": {"this_calculation": ["revPBE relaxation in a fixed cell for the elastic constants, 4 runs (6 atoms, 19×19×19 k-mesh, 4 steps): 27 to 58 s each on 16 vCPUs (AMD EPYC), summing to 2.9 min."]}}